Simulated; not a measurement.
{"formula": "Ni5Sb2", "space_group": "C2/m", "property": "surface energy and work function", "of": {"face": "(1 0 0)", "termination": "half a plane of Ni, with NiSb at 1.18 Å, NiSb at 1.43 Å, 2 Ni at 2.61 Å and 2 Ni at 3.06 Å beneath it as cut"}, "method": {"name": "r²SCAN on a slab", "program": "dft", "known_error": "In our r²SCAN tests, work functions were 0.2 eV too low on average and up to 0.7 (37 faces of 16 crystals), and five elements' mean surface energies within 21% of measurement; compounds' are untested."}, "notes": ["The slab has no spin, so any moment that Ni would take up at the face is left out.", "The surface stress is rough: in our test on one face of a metal, it went from 0.8 to 1.9 N/m with the mesh and the thickness.", "The cut leaves half of one plane on each side, and a face that ends in a whole plane can have very different values.", "The cut breaks 24.4 Ni–Sb (2.55 to 2.62 Å) and 18.3 Ni–Ni (2.56 to 2.62 Å) bonds per nm², for the two new faces together.", "The slab is bare and stoichiometric. A learned potential (PET-OMat) chose its cut and starting positions, from which r²SCAN relaxed it. A reconstruction may have been missed, and no other thickness was tried.", "The values leave out spin–orbit coupling.", "The remaining notes are on the crystal's structure and ground state.", "A measured crystal that otherwise matches it is reported with a distortion to a lower symmetry, which the calculated one lacks."], "caution": "The crystal's structure or ground state is in some doubt; see the notes after the results.", "values": {"surface_energy_J_per_m2": 1.35, "work_function_eV": 4.44, "tensile_surface_stress_averaged_over_directions_N_per_m": 2.1, "outer_atoms_move_out_from_slab_middle_A": {"Ni": -0.27}}, "structure": {"cell": {"a": 12.844, "b": 5.397, "c": 6.078, "beta": 117.94}, "sites": [["Ni", "4g", 0, 0.249, 0], ["Ni", "4i", 0.1036, 0, 0.4039], ["Ni", "4i", 0.3735, 0, 0.1519], ["Ni", "8j", 0.23, 0.2492, 0.2566], ["Sb", "4i", 0.1261, 0, 0.8487], ["Sb", "4i", 0.3955, 0, 0.599]], "relaxed_in": "r²SCAN", "starting_structure": "a measured one from the Crystallography Open Database", "slab": {"atoms": 56, "thickness_A": 11.3, "surface_cell": {"a": 5.4, "b": 12.16, "gamma": 90.0}}}, "ground_state": {"method": "r²SCAN", "program": "dft", "energy_above_hull_meV_per_atom": 21, "magnetic_order": "none"}, "notes_on_the_results": {"notes": ["Another cut of this face gives 1.36 J/m², as the mean of its two sides.", "The remaining notes are on the crystal's structure and ground state.", "The crystal's relaxation began in space group C2 with 14 atoms in the primitive cell, and ended within 0.03 Å of the higher symmetry of space group C2/m.", "Learned potentials relaxed some other structures of this formula and put them higher, and DFT didn't calculate them, so one may still be lower."]}, "run_times": {"this_property": ["The learned potential PET-OMat, first guess at the structure, which DFT may not use (14 atoms): 8 s on 4 vCPUs (AMD EPYC).", "The learned potential PET-OMat, screening and relaxations of candidate slabs, 3 runs (at most 112 atoms): from 68 s (1 face) to 7.2 min (15 faces) on 16 vCPUs (AMD EPYC), summing to 9.7 min.", "r²SCAN relaxation in a fixed cell, 4 runs (cell with vacuum): from 27 s (28 atoms, 49 k-points, 4 steps) to 1.8 min (70 atoms, 21 k-points, 4 steps) on 16 vCPUs (AMD EPYC), summing to 4.1 min.", "r²SCAN single point, 8 runs: from 49 s (28 atoms, 121 k-points, cell with vacuum) to 2.6 min (70 atoms, 44 k-points, cell with vacuum) on 16 vCPUs (AMD EPYC), summing to 12 min.", "Together these used 6.8 vCPU-hours.", "These runs were for 4 cuts of its faces together."]}}